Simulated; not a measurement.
{"formula": "Mn3CrSe8", "space_group": "R-3m", "property": "band gap", "method": {"name": "HSE06, without phonons or spin–orbit coupling", "program": "dft", "known_error": "In our tests HSE06 left no gap in two magnets that are measured to have one of about 1 eV or more."}, "notes": ["The calculation keeps the crystal's symmetry, so it could miss a gap that needs orbitals or charges to order, or atoms to pair.", "The remaining notes are on the crystal's structure and ground state.", "Without a U, r²SCAN+rVV10 can turn an insulating sulfide or selenide with moments into a metal, as r²SCAN did GaV₄S₈ in our tests, though most such metals had no gap in HSE06 either.", "r²SCAN+rVV10 can give a metal moments that are too large, or that the real one lacks, and can choose the wrong order."], "caution": "The crystal's structure or ground state is in some doubt; see the notes after the results.", "structure": {"cell": {"a": 7.055, "c": 17.827}, "sites": [["Mn", "9d", 0.5, 0, 0.5], ["Cr", "3b", 0, 0, 0.5], ["Se", "6c", 0, 0, 0.2456], ["Se", "18h", 0.1652, 0.8348, 0.087]], "relaxed_in": "r²SCAN+rVV10", "starting_structure": "a calculated one from the Alexandria database"}, "values": {"band_gap_eV": 0.0}, "ground_state": {"method": "r²SCAN+rVV10", "program": "dft", "energy_above_hull_meV_per_atom": 3, "band_gap_eV": 0.0, "magnetic_order": "ferromagnetic", "kind_of_order_is_decided_in_this_method": false}, "notes_on_the_results": {"notes": ["It isn't counted as a half-metal in HSE06: the minority spin has a gap of 1.45 eV, but the Fermi level lies at or beyond its lower edge.", "The remaining notes are on the crystal's structure and ground state.", "The magnetic order is undecided, since the lowest states are too close to rank with confidence."]}, "run_times": {"this_property": ["HSE06 single point with band energies, 2 runs (12 atoms, 4×4×4 k-mesh, bands at 5 k-points, spin-polarised): 1.8 to 2.5 min each on 16 vCPUs (AMD EPYC).", "PBEsol+U single point, 6 runs (12 atoms, 2×2×2 k-mesh, spin-polarised): 7 to 12 s each on 4 vCPUs (AMD EPYC), summing to 56 s.", "PBEsol+U search for the lowest filling of the orbitals (12 atoms, 2×2×2 k-mesh, spin-polarised, light settings): 11 s on 4 vCPUs (AMD EPYC).", "Together these used 73 vCPU-minutes."]}}